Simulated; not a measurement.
{"formula": "BiSBr", "space_group": "Pnma", "property": "infrared spectrum", "method": {"name": "r²SCAN+rVV10, from the harmonic vibrations at Γ and the Born charges, with the response to a field in r²SCAN", "program": "dft", "known_error": "In our tests of r²SCAN on 200 measured infrared and Raman lines of 41 crystals, half of the frequencies were within 1.6% and nine in ten within 7%, soft ones worst, but no intensity was compared with a measurement."}, "notes": ["By symmetry, the optical modes are 6Ag + 3B1g + 6B2g + 3B3g, seen in Raman spectra alone; 5B1u + 2B2u + 5B3u, seen in infrared spectra alone; and 3Au, seen in neither.", "Only a few kinds of bond are examined in naming a mode's motion, so it may also stretch others.", "The lines are at their harmonic, transverse frequencies. Stability away from Γ wasn't calculated. Intensities are areas, averaged over directions and for a mole of the formula as it's written. A relative one has the largest as 100, and is null where symmetry forbids the line. Brackets give the direction of the field that is absorbed. Only the main shares of the kinetic energy are given.", "The values leave out spin–orbit coupling.", "The remaining notes are on the crystal's structure and ground state.", "Without spin–orbit coupling, the gap in r²SCAN+rVV10 of a compound of Pb, Bi or Po can be far wider than the real one, as it is in PbTe and Bi₂Te₃.", "With spin–orbit coupling a gap in r²SCAN+rVV10 is usually too narrow, so it needn't be nearer the real one than the gap without."], "values": {"infrared_active_lines": 12, "strongest_line_cm-1": 55, "its_intensity_km_per_mol": 294, "total_intensity_km_per_mol": 935, "highest_polar_longitudinal_frequency_cm-1": 304, "lines": [{"frequency_cm-1": 28, "symmetry": "Au", "relative_intensity": null, "raman_active": false, "kinetic_energy": "Bi 89%"}, {"frequency_cm-1": 42, "symmetry": "B3u (∥ a)", "relative_intensity": 1, "raman_active": false, "kinetic_energy": "Bi 65%, Br 27%"}, {"frequency_cm-1": 43, "symmetry": "Ag", "relative_intensity": null, "raman_active": true, "kinetic_energy": "Bi 76%, Br 19%"}, {"frequency_cm-1": 45, "symmetry": "B1g", "relative_intensity": null, "raman_active": true, "kinetic_energy": "Bi 99%"}, {"frequency_cm-1": 49, "symmetry": "B3g", "relative_intensity": null, "raman_active": true, "kinetic_energy": "Bi 98%"}, {"frequency_cm-1": 49, "symmetry": "B1u (∥ c)", "relative_intensity": 11, "raman_active": false, "kinetic_energy": "Bi 80%"}, {"frequency_cm-1": 55, "symmetry": "B2u (∥ b)", "relative_intensity": 100, "raman_active": false, "kinetic_energy": "Br 68%, Bi 31%"}, {"frequency_cm-1": 56, "symmetry": "B2g", "relative_intensity": null, "raman_active": true, "kinetic_energy": "Bi 65%, Br 29%"}, {"frequency_cm-1": 71, "symmetry": "Au", "relative_intensity": null, "raman_active": false, "kinetic_energy": "Br 92%"}, {"frequency_cm-1": 75, "symmetry": "B2g", "relative_intensity": null, "raman_active": true, "kinetic_energy": "Br 92%"}, {"frequency_cm-1": 76, "symmetry": "Ag", "relative_intensity": null, "raman_active": true, "kinetic_energy": "Br 86%"}, {"frequency_cm-1": 80, "symmetry": "B1u (∥ c)", "relative_intensity": 0, "raman_active": false, "kinetic_energy": "Br 95%"}, {"frequency_cm-1": 83, "symmetry": "B3u (∥ a)", "relative_intensity": 10, "raman_active": false, "kinetic_energy": "Br 75%, Bi 24%"}, {"frequency_cm-1": 87, "symmetry": "B1g", "relative_intensity": null, "raman_active": true, "kinetic_energy": "Br 100%"}, {"frequency_cm-1": 92, "symmetry": "B3g", "relative_intensity": null, "raman_active": true, "kinetic_energy": "Br 99%"}, {"frequency_cm-1": 92, "symmetry": "Ag", "relative_intensity": null, "raman_active": true, "kinetic_energy": "Bi 79%, Br 15%"}, {"frequency_cm-1": 107, "symmetry": "B2g", "relative_intensity": null, "raman_active": true, "kinetic_energy": "Bi 86%"}, {"frequency_cm-1": 109, "symmetry": "B1u (∥ c)", "relative_intensity": 33, "raman_active": false, "kinetic_energy": "Br 62%, Bi 32%"}, {"frequency_cm-1": 116, "symmetry": "B3u (∥ a)", "relative_intensity": 8, "raman_active": false, "kinetic_energy": "Br 73%, Bi 26%"}, {"frequency_cm-1": 124, "symmetry": "Ag", "relative_intensity": null, "raman_active": true, "kinetic_energy": "Br 79%, Bi 21%"}, {"frequency_cm-1": 145, "symmetry": "B2g", "relative_intensity": null, "raman_active": true, "kinetic_energy": "Br 68%, Bi 30%"}, {"frequency_cm-1": 209, "symmetry": "Au", "relative_intensity": null, "raman_active": false, "kinetic_energy": "S 92%", "motion": "stretches Bi–S"}, {"frequency_cm-1": 211, "symmetry": "B2u (∥ b)", "relative_intensity": 79, "raman_active": false, "kinetic_energy": "S 89%", "motion": "stretches Bi–S"}, {"frequency_cm-1": 238, "symmetry": "B1g", "relative_intensity": null, "raman_active": true, "kinetic_energy": "S 98%", "motion": "stretches Bi–S"}, {"frequency_cm-1": 240, "symmetry": "B3g", "relative_intensity": null, "raman_active": true, "kinetic_energy": "S 98%", "motion": "stretches Bi–S"}, {"frequency_cm-1": 249, "symmetry": "Ag", "relative_intensity": null, "raman_active": true, "kinetic_energy": "S 94%", "motion": "stretches Bi–S"}, {"frequency_cm-1": 251, "symmetry": "B1u (∥ c)", "relative_intensity": 27, "raman_active": false, "kinetic_energy": "S 89%", "motion": "stretches Bi–S"}, {"frequency_cm-1": 254, "symmetry": "B3u (∥ a)", "relative_intensity": 15, "raman_active": false, "kinetic_energy": "S 89%", "motion": "stretches Bi–S"}, {"frequency_cm-1": 257, "symmetry": "B2g", "relative_intensity": null, "raman_active": true, "kinetic_energy": "S 93%", "motion": "stretches Bi–S"}, {"frequency_cm-1": 287, "symmetry": "B1u (∥ c)", "relative_intensity": 23, "raman_active": false, "kinetic_energy": "S 87%", "motion": "stretches Bi–S"}, {"frequency_cm-1": 292, "symmetry": "Ag", "relative_intensity": null, "raman_active": true, "kinetic_energy": "S 96%", "motion": "stretches Bi–S"}, {"frequency_cm-1": 294, "symmetry": "B2g", "relative_intensity": null, "raman_active": true, "kinetic_energy": "S 95%", "motion": "stretches Bi–S"}, {"frequency_cm-1": 297, "symmetry": "B3u (∥ a)", "relative_intensity": 12, "raman_active": false, "kinetic_energy": "S 91%", "motion": "stretches Bi–S"}]}, "structure": {"cell": {"a": 8.23, "b": 4.06, "c": 9.821}, "sites": [["Bi", "4c", 0.1366, 0.25, 0.132], ["S", "4c", 0.3344, 0.25, 0.4483], ["Br", "4c", 0.0106, 0.25, 0.6742]], "relaxed_in": "r²SCAN+rVV10", "starting_structure": "a calculated one from the Materials Project"}, "ground_state": {"method": "r²SCAN+rVV10", "program": "dft", "energy_above_hull_meV_per_atom": 0, "magnetic_order": "none"}, "notes_on_the_results": {"notes": ["The Born charges, as means over directions and each element's atoms, are 4.25 for Bi, −2.12 for S and −2.12 for Br. A line's dipole needn't follow from the mean Born charges, since their principal values run from 2.60 to 5.82 for Bi, from −2.98 to −1.22 for S and from −2.83 to −0.97 for Br."]}, "run_times": {"this_property": ["r²SCAN+rVV10 finite-difference Γ-point phonons with their ground state (12 atoms, 60 k-points): 47 s on 16 vCPUs (AMD EPYC).", "r²SCAN DFPT permittivity and Born charges with their ground state (12 atoms, 60 k-points, further k-points of its own for the field's response): 15 s on 16 vCPUs (Intel Xeon).", "Together these used 17 vCPU-minutes."]}}